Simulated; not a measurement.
{"formula": "LaSn", "space_group": "Cmcm", "property": "surface energy and work function", "of": {"face": "(1 1 0)", "termination": "La, with Sn at 1.25 Å beneath it as cut"}, "method": {"name": "r²SCAN on a slab", "program": "dft", "known_error": "In our r²SCAN tests, work functions were 0.2 eV too low on average and up to 0.7 (37 faces of 16 crystals), and five elements' mean surface energies within 21% of measurement; compounds' are untested."}, "notes": ["The surface stress is rough: in our test on one face of a metal, it went from 0.8 to 1.9 N/m with the mesh and the thickness.", "The cut breaks 20.9 La–Sn (3.34 to 3.60 Å) and 7.0 La–La (3.95 Å) bonds per nm², for the two new faces together.", "The slab is bare and stoichiometric. A learned potential (PET-OMat) chose its cut and starting positions, from which r²SCAN relaxed it. A reconstruction may have been missed, and no other thickness was tried.", "The values leave out spin–orbit coupling."], "values": {"surface_energy_J_per_m2": 1.14, "work_function_eV": 2.2, "tensile_surface_stress_averaged_over_directions_N_per_m": 0.7, "outer_atoms_move_out_from_slab_middle_A": {"La": -0.3}}, "structure": {"cell": {"a": 4.839, "b": 12.006, "c": 4.446}, "sites": [["La", "4c", 0, 0.1361, 0.25], ["Sn", "4c", 0, 0.4136, 0.25]], "relaxed_in": "r²SCAN", "starting_structure": "a calculated one from the Materials Project", "slab": {"atoms": 12, "thickness_A": 13.5, "surface_cell": {"a": 4.45, "b": 6.47, "gamma": 90.0}}}, "ground_state": {"method": "r²SCAN", "program": "dft", "energy_above_hull_meV_per_atom": 0, "magnetic_order": "none"}, "run_times": {"this_property": ["The learned potential PET-OMat, first guess at the structure, which DFT may not use (4 atoms): 9 s on 4 vCPUs (AMD EPYC).", "The learned potential PET-OMat, screening and relaxations of candidate slabs, 3 runs (at most 112 atoms): from 19 s (1 face) to 87 s (13 faces) on 16 vCPUs (AMD EPYC), summing to 2.2 min.", "r²SCAN relaxation in a fixed cell, 3 runs (12 atoms, cell with vacuum): from 17 s (72 k-points, 4 steps) to 21 s (54 k-points, 5 steps) on 16 vCPUs (AMD EPYC), summing to 56 s.", "r²SCAN single point, 3 runs (12 atoms, cell with vacuum): from 17 s (117 k-points) to 24 s (144 k-points) on 16 vCPUs (AMD EPYC), summing to 60 s.", "r²SCAN single point, 3 runs (4 atoms): from 29 s (2,160 k-points) to 37 s (1,716 k-points) on 4 vCPUs (AMD EPYC), summing to 1.7 min.", "Together these used 74 vCPU-minutes.", "These runs were for 3 cuts of its faces together."]}}